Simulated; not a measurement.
{"formula": "LaGaO3", "space_group": "Pnma", "property": "a first look at the mean thermal expansion and, from orthorhombic up, each axis's", "method": {"name": "quasi-harmonic phonons in a learned potential, starting from the crystal as relaxed in r²SCAN", "program": "the learned potential PET-OMat", "settings": {"potential": "PET-OMat"}, "run_in": "PET-OMat", "by_quantity": ["bulk modulus: PET-OMat, Reuss's bound at 300 K, on a structure that the potential relaxed and DFT didn't", "Grüneisen parameter: PET-OMat, quasi-harmonic to first order, on a structure that the potential relaxed and DFT didn't, at 300 K", "heat capacity: PET-OMat, quasi-harmonic to first order, at constant pressure, on a structure that the potential relaxed and DFT didn't, at 300 K", "linear thermal expansion: PET-OMat, quasi-harmonic to first order, on a structure that the potential relaxed and DFT didn't, at 300 K; a mean over directions", "mean linear thermal expansion: PET-OMat, quasi-harmonic to first order, on a structure that the potential relaxed and DFT didn't; a mean over directions"], "in_general": "The potential, not DFT, relaxes the crystal, whose phonons are calculated with it pulled and pushed. Grüneisen's relation gives the expansion, at the volume of 0 K. A potential's phonons can change erratically with strain. Which axis expands most is often wrong. The potential gives the forces and stresses. Our own scripts relax the crystal and take its compliance and force constants by finite differences, phonopy interpolates those, and the scripts sum over the modes.", "caveats": ["The phonons are on a dense mesh, with the crystal pulled and pushed a little. The axes are those of its cell in Pnma, with a = 5.60, b = 7.88 and c = 5.56 Å. The values along them are very unsure: the length of our pulls alone can part two equivalent directions by 10 × 10⁻⁶/K, as it did when hcp Zr was treated as orthorhombic. It leaves out electrons, spins, defects, melting and other changes of phase, and any anharmonicity beyond the modes' shift with strain.", "This first-order formula was chosen here over the full quasi-harmonic one because it matched measured expansions better, and this crystal may have been among those compared."]}, "structure": {"cell": {"a": 5.501, "b": 7.782, "c": 5.522}, "sites": [["La", "4c", 0.0203, 0.25, 0.4947], ["Ga", "4a", 0, 0, 0], ["O", "4c", -0.0086, 0.25, 0.9307], ["O", "8d", 0.2261, 0.5371, 0.7267]], "relaxed_in": "r²SCAN", "starting_structure": "a measured one from the Crystallography Open Database"}, "values": {"mean_linear_thermal_expansion_at_300_K_by_a_learned_potential_in_10⁻⁶/K": 9.4, "mean_linear_thermal_expansion_from_300_to_1000_K_by_a_learned_potential_in_10⁻⁶/K": 10.8, "mean_Grüneisen_parameter_at_300_K_by_a_learned_potential": 1.5, "thermal_pressure_coefficient_at_300_K_by_a_learned_potential_in_MPa/K": 4.2, "Reuss_bulk_modulus_at_300_K_by_a_learned_potential_in_GPa": "145.8 (and 153.8 at 0 K without vibrations)", "heat_capacity_at_constant_pressure_at_300_K_by_a_learned_potential_in_J/(K·mol_of_atoms)": 21.1, "thermal_expansion_along_a_at_300_K_by_a_learned_potential_in_10⁻⁶/K": 5.3, "thermal_expansion_along_b_at_300_K_by_a_learned_potential_in_10⁻⁶/K": 12.6, "thermal_expansion_along_c_at_300_K_by_a_learned_potential_in_10⁻⁶/K": 10.4}, "notes_on_the_results": {"notes": ["Thermal expansion, quasi-harmonic to first order, in the learned potential PET-OMat, which learned PBE. The potential itself relaxed the crystal, to 12.27 Å³ per atom, and every value here is for that structure, which DFT didn't relax. The phonons are on a dense mesh, with the crystal pulled and pushed a little. The axes are those of its cell in Pnma, with a = 5.60, b = 7.88 and c = 5.56 Å. The values along them are very unsure: the length of our pulls alone can part two equivalent directions by 10 × 10⁻⁶/K, as it did when hcp Zr was treated as orthorhombic. It leaves out electrons, spins, defects, melting and other changes of phase, and any anharmonicity beyond the modes' shift with strain.", "At 300 K the mean linear coefficient is 9.4 × 10⁻⁶/K: 5.3 along a, 12.6 along b and 10.4 along c. The mean coefficient is 4.1 at 100 K, 7.7 at 200 K, 10.2 at 400 K, 10.6 at 500 K, 11.1 at 700 K, 11.3 at 1000 K and 11.4 at 1300 K, and averages 10.8 from 300 to 1000 K. The modes and the stiffness are kept as at 0 K, so a real crystal's coefficient usually rises further when hot.", "At 300 K the coefficient is the mean Grüneisen parameter, 1.50, times the heat capacity, 2.80 J/(K cm³), over three times the bulk modulus, 148.9 GPa by Reuss's bound, all at the volume that zero-point motion gives at 0 K. The first two multiply to the thermal pressure coefficient, by which the pressure rises at fixed volume: 4.20 MPa/K.", "The lowest third of the modes, at 128 cm⁻¹ on average and with 53% of their kinetic energy on La, have a Grüneisen parameter of 1.36, and add 3.3 × 10⁻⁶/K to the mean coefficient. For the middle third (268 cm⁻¹, 63% on O) those are 1.43 and 3.1, and for the highest (469 cm⁻¹, 96% on O) 1.79 and 3.0.", "If the cell were held, the thermal pressure would grow by 3.42 along a, 4.72 along b and 4.85 along c, in MPa/K. The compliances that turn that into strain, at the volume of 0 K, are S₁₁ = 6.20, S₂₂ = 6.39, S₃₃ = 5.14, S₁₂ = −2.08, S₁₃ = −1.28 and S₂₃ = −2.16 per TPa.", "Zero-point motion changes the static crystal's volume by +0.75%, and warming to 300 K by a further +0.50%. That takes the bulk modulus from the static crystal's 153.8 GPa to 145.8. The heat capacity at 300 K is 20.8 J/(K·mol of atoms) at constant volume, and 21.1 at constant pressure."]}, "run_times": {"this_calculation": ["The learned potential PET-OMat, relaxation (20 atoms): 11 s on 4 vCPUs (Intel Xeon).", "The learned potential PET-OMat, relaxation, and quasi-harmonic phonons in supercells (20-atom unit cell): 3.7 min on 4 vCPUs (Intel Xeon).", "Together these used 15 vCPU-minutes."]}}